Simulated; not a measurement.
{"film": "amorphous TiSi₂O₆", "guest": "Zr", "method": "Plane-wave PAW r²SCAN, at Γ and 330 eV, with one added atom in a few amorphous cells. The cells were quenched by a learned potential, or built by bond switching with an assumed chemistry and annealed by one, and then relaxed by DFT.", "no_result": "At every charge that was tried, r²SCAN left an electron, a hole or a spin away from the guest in most of the cells. Its gap is too narrow, so that needn't be so in the real film.", "run_times": ["a relaxation of the film alone, in r²SCAN at the searches' cutoff, in the DFT code, 2 runs (108 atoms): 15 to 19 s each on 4 vCPUs (AMD EPYC).", "the guest's starting places, by geometry alone, 2 runs: 9 to 10 s each on 4 vCPUs (AMD EPYC 9755).", "relaxations with a learned potential, and not DFT, 16 runs (109 atoms): 5 to 27 s each on one shared H100.", "relaxations at each charge, in r²SCAN at the searches' cutoff, in the DFT code, 2 runs (109 atoms): 62 to 111 s each on one H100.", "the free atom in r²SCAN, in the DFT code (1 atoms): 1,480 s on 8 vCPUs (AMD EPYC 9755).", "the free atom in r²SCAN+rVV10, in the DFT code (1 atoms): 1,393 s on 8 vCPUs (AMD EPYC 9755).", "the free atom in PBEsol, in the DFT code (1 atoms): 1,204 s on 8 vCPUs (AMD EPYC 9755).", "the free atom in HSE06, in the DFT code (1 atoms): 2,988 s on 8 vCPUs (AMD EPYC 9755).", "the guest's own crystal, relaxed in r²SCAN, in the DFT code (2 atoms): 22 s on 8 vCPUs (AMD EPYC 9755).", "the guest's own crystal, relaxed in r²SCAN+rVV10, in the DFT code (2 atoms): 23 s on 8 vCPUs (AMD EPYC 9755).", "the guest's own crystal, relaxed in PBEsol, in the DFT code (2 atoms): 19 s on 8 vCPUs (AMD EPYC 9755)."]}